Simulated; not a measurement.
{"formula": "Pt4Cu7", "space_group": "P1", "property": "relaxed structure and formation energy", "method": {"name": "r²SCAN", "program": "dft", "known_error": "On alloys and other crystals with few anions or none in our tests, it missed measured formation enthalpies by 0.05 eV per atom and volumes by 1.5% on average. Its competing phases and elements may have used any of our builds. Put on one zero, their energies agreed within 0.13 meV per atom in nine of ten, but about one magnetic run in fifty ended in another state."}, "notes": ["A learned potential took the relaxation's first steps, and DFT finished it. No distortion of lower symmetry was looked for, except any that an order of spins or orbitals brings, so the crystal may be unstable against one.", "The values with spin–orbit coupling rest on a further run, with no atom moved. All the others leave it out.", "The hull is built from a list of measured and predicted phases of these elements, in the same method. Most of those were relaxed by a learned potential and then loosely by DFT, which in a few left the potential's cell as it was.", "In our tests the cohesive energies of 22 transition metals missed by 0.4 eV per atom on average, and a compound carries its elements' errors in proportion.", "The states at the Fermi level are averaged over about 0.1 eV.", "A label such as Pt1 counts that element's sites, in the structure's order.", "The formation energy is relative to fcc Pt and fcc Cu."], "structure": {"cell": {"a": 4.562, "b": 4.59, "c": 6.995, "alpha": 89.48, "beta": 83.83, "gamma": 79.97}, "sites": [["Pt", "1a", 0, 0, 0], ["Pt", "1a", 0.089, 0.8118, 0.633], ["Pt", "1a", 0.3683, 0.2649, 0.5366], ["Pt", "1a", 0.6438, 0.7171, 0.4326], ["Cu", "1a", 0.1876, 0.6242, 0.2572], ["Cu", "1a", 0.2785, 0.4492, 0.9066], ["Cu", "1a", 0.4561, 0.0927, 0.1685], ["Cu", "1a", 0.5468, 0.9023, 0.817], ["Cu", "1a", 0.7256, 0.5403, 0.0779], ["Cu", "1a", 0.8147, 0.3616, 0.7258], ["Cu", "1a", 0.9158, 0.1761, 0.3514]], "relaxed_in": "r²SCAN", "before_relaxation": {"source": "a calculated one from the Alexandria database", "space_group": "P1", "cell": {"a": 4.612, "b": 4.648, "c": 7.07, "alpha": 89.31, "beta": 83.69, "gamma": 80.06}, "sites": [["Pt", "1a", 0, 0, 0], ["Pt", "1a", 0.0888, 0.8129, 0.6332], ["Pt", "1a", 0.3674, 0.2667, 0.5373], ["Pt", "1a", 0.6435, 0.7187, 0.4348], ["Cu", "1a", 0.1879, 0.6257, 0.2581], ["Cu", "1a", 0.2778, 0.4498, 0.9068], ["Cu", "1a", 0.4556, 0.0926, 0.1698], ["Cu", "1a", 0.5467, 0.903, 0.8168], ["Cu", "1a", 0.7274, 0.5403, 0.0794], ["Cu", "1a", 0.8156, 0.3615, 0.7259], ["Cu", "1a", 0.9142, 0.178, 0.3519]]}}, "values": {"formation_energy_eV_per_atom": -0.13, "energy_above_hull_meV_per_atom": 41, "cohesive_energy_eV_per_atom": 4.67, "band_gap_eV": 0.0, "states_at_fermi_level_per_eV_per_atom": 0.41, "unenhanced_sommerfeld_coefficient_mJ_per_K2_per_mol_of_atoms": 0.97, "density_g_per_cm3": 14.19, "volume_Å3_per_atom": 13.04, "magnetic_order": "none", "formation_energy_with_spin_orbit_eV_per_atom": -0.121, "band_gap_with_spin_orbit_eV": 0.0, "states_at_fermi_level_with_spin_orbit_per_eV_per_atom": 0.42, "dimensions_of_bonding": 3, "is_polar": true, "nearest_neighbours_Å": {"Cu–Cu": 2.55, "Pt–Cu": 2.56}, "neighbours": {"Pt1": "11 Cu at 2.56 to 2.68 Å and 1 Pt at 2.68 Å [cuboctahedron]", "Pt2": "7 Cu at 2.63 to 2.74 Å and 5 Pt (2 at 2.67, 2 at 2.68 and 1 at 2.73 Å) [cuboctahedron]", "Pt3 and Pt4": "8 Cu at 2.59 to 2.79 Å and 4 Pt at 2.66 to 2.73 Å [cuboctahedron]", "Cu1": "7 Cu at 2.56 to 2.69 Å and 5 Pt at 2.59 to 2.74 Å [cuboctahedron]", "Cu2 and Cu3": "8 Cu at 2.55 to 2.69 Å and 4 Pt at 2.60 to 2.70 Å [cuboctahedron]", "Cu4 and Cu6": "6 Cu at 2.56 to 2.73 Å and 6 Pt at 2.63 to 2.79 Å [cuboctahedron]", "Cu5": "9 Cu at 2.56 to 2.67 Å and 3 Pt (1 at 2.59, 1 at 2.61 and 1 at 2.66 Å) [cuboctahedron]", "Cu7": "6 Pt at 2.56 to 2.67 Å and 6 Cu at 2.62 to 2.73 Å [cuboctahedron]"}, "lowest_mixture_of_other_formulas": [{"formula": "PtCu3", "space_group": "P4/mmm", "share_of_atoms": 0.545, "formation_energy_eV_per_atom": -0.16, "structure_is_by_analogy": true}, {"formula": "PtCu", "space_group": "R-3m", "share_of_atoms": 0.455, "formation_energy_eV_per_atom": -0.184, "structure_is_from": "the Materials Project"}], "energy_above_that_mixture_meV_per_atom": 41}, "notes_on_the_results": {"notes": ["Another structure of this formula, one from Alexandria in space group P-1, lies 1 meV per atom below the crystal, which counts as a tie, and has nearly the same volume.", "No lower state came from starting with parallel or opposed spins."]}, "run_times": {"relaxation_and_ground_state": ["The learned potential PET-MAD, first guess at the structure, which DFT may not use (11 atoms): 25 s on 4 vCPUs (AMD EPYC).", "r²SCAN single point (11 atoms, 75 k-points, spin-polarised): 57 s on 4 vCPUs (Intel Xeon).", "r²SCAN single point, 10 runs: from 7 s (11 atoms, 240 k-points, light settings) to 72 s (22 atoms, 120 k-points, spin-polarised, light settings) on 16 vCPUs, summing to 4.7 min.", "r²SCAN relaxation, 2 runs (11 atoms): 36 s (280 k-points, 5 steps) and 2.8 min (672 k-points, 4 steps) on 16 vCPUs (Intel Xeon).", "r²SCAN single point with band energies (11 atoms, 324 k-points, bands at 804 k-points): 96 s on 16 vCPUs (Intel Xeon).", "r²SCAN single point with density of states (11 atoms, 160 k-points, 1,280-point k-mesh for the density of states): 19 s on 16 vCPUs (AMD EPYC).", "r²SCAN+SOC single point with density of states (11 atoms, 160 k-points, 1,280-point k-mesh for the density of states): 4.2 min on 16 vCPUs (Intel Xeon).", "Together these used 3.9 vCPU-hours."]}}